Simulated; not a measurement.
{"title": "Selective deposition: the packing of a layer of BuPO₃H₂ [butylphosphonic acid] on bare cubic TaN(100), distorted", "series": [{"series": "Selective deposition: a layer of BuPO₃H₂ [butylphosphonic acid] on each surface", "what_changes": "the surface"}, {"series": "Selective deposition: a layer of each inhibitor on bare cubic TaN(100), distorted", "what_changes": "the inhibitor"}], "layer": "a layer of PC₄H₁₀O₃ from BuPO₃H₂, held by O–Ta bonds", "equation": "BuPO₃H₂ → PC₄H₁₀O₃* + ½ H₂", "notation": "A star marks what is bound to the surface.", "method": {"slab": "The slab was cut from the bulk crystal, with 3 atomic layers. The lowest is held at the bulk's places. The best arrangements from annealing with the learned potential PET-MAD-S were at most 0.01 eV lower in DFT. For this record DFT relaxed all but the 32 held atoms of the slab's 96 (Ta₄₈N₄₈), in a periodic cell of 12.41 by 12.41 Å at 90° (1.54 nm²) that is 27.5 Å high.", "dft": "Plane-wave PAW DFT, with a cutoff of 540 eV (around which the plane waves fade out), a 3×3 mesh of k-points centred on Γ, Gaussian smearing of 0.2 eV and a dipole correction. Each gas is one molecule in a box, at the same cutoff. Structures were converged on r²SCAN+rVV10's own forces, nearly always to 0.04 eV/Å, and to 0.1 unless a doubt says otherwise, by our optimiser, in which a learned potential only chooses the next point. Each energy is then a single point with a search for lower electronic states, magnetic ones included. The values in optB88-vdW, rev-vdW-DF2 and RPBE are such single points on r²SCAN+rVV10's structures, and not those methods' own minima or saddles. RPBE has no dispersion term, so can put a state that dispersion binds, as it does a large adsorbed molecule, far too high.", "form": "Its form is the product of a first reaction on the clean face: scission of its O–H bond on the face's metal atoms. Our rule on r²SCAN+rVV10's rates picked it as the likeliest to last, of the forms that were calculated. The hydrogen that it leaves on the face is taken to go as H₂, with no barrier calculated. The fragment may well go on to lose more, which this layer leaves out.", "search": "Molecules were added one at a time, from 885 starts in all, which the potential PET-MAD (PET-MAD-S 1.6, learned from r²SCAN without spin), with D3(BJ) added, relaxed and ranked. The molecules could change their sites, and evenly spaced starts were tried too. That potential would flatten this face, so its forces on the face's atoms were shifted to vanish at DFT's structure. The best were also annealed from 450 K with a second learned potential. At each listed coverage DFT took a few steps from the best few of each search, and relaxed the lowest. A lower packing may exist.", "lower_forms": "In r²SCAN+rVV10, the search for a precursor's reactions on this layer found the layer with a hole 0.18 eV lower. In r²SCAN+rVV10, the search for a molecule's loss from this layer found the cell with 8 molecules 0.07 eV lower. DFT relaxed each such form, in which molecules or protons have moved. The energies below are the lowest forms', but the structures, their other properties and the run times are the first search's. RPBE wasn't run on all those forms, so some energies lack it."}, "known_errors": ["This method's transition states missed our check against measurements: r²SCAN+rVV10 put 18 of 19, mostly of small molecules on silicon and metals, lower against the gas than experiments do, and was off by 0.38 eV on average (76% of their mean size, or 3.7 decades in a rate at 250 °C), and rev-vdW-DF2 by 0.30 eV (59%). A second check judged r²SCAN+rVV10's mean errors by pass marks that we fixed beforehand. Its measurements are mostly of small molecules, and its desorptions mostly of weakly bound ones, near 200 K. The 55 free-energy barriers to desorption from metals were 22% off, mostly too high, which passes, but is no better than guessing one value for all (rev-vdW-DF2 was 30% off, mostly too low, and misses). Without Au and Ag r²SCAN+rVV10's error is 32%, which would miss. The 31 on bare oxides and graphite were 18% off, which passes (rev-vdW-DF2 was 29% off, and misses). The 20 prefactors of desorption were 1.5 decades off, mostly too high, which only just passes, but is no better than guessing one value for all. The 16 free-energy barriers to a first reaction on metals were 26% off, mostly too low, which misses (rev-vdW-DF2 was 26% off, mostly too low, and misses). The 14 free-energy barriers to a layer's decomposition on metals were 51% off, mostly too high, which misses, and is no better than guessing one value for all (rev-vdW-DF2 was 50% off, and misses). The worst was four times too high, in a perfect layer that left its fragments no free site, and 3 more layers gave no value. The 10 chances that a precursor reacts at a collision were 4.2 decades off, too high in 8, which misses, and is no better than guessing one value for all (rev-vdW-DF2 was 4.0 decades off, too high in 8, and misses). About half of those references are our estimates from the dose that saturates a face, whereas the calculation is for its best site. The 12 chances that H₂ or CH₄ reacts at a collision with a metal were 1.6 decades off, too high in 12, which passes (rev-vdW-DF2 was 1.0 decades off, too high in 10, and passes). The 43 full layers' densities were 27% off, which misses. On metals the outcome was right for 42 of 43 molecules that react on heating, and 18 of 27 that leave whole, which misses. Another 5 of its slowest cases hadn't ended. No rate was checked for a precursor of Mo, Ru or Hf, on a native oxide, or for any precursor on a layer.", "Of 30 random early layers that were searched again, twice as hard and from another seed, 28 (nine on conductors) were compared in r²SCAN+rVV10, as the other two had since been given another form. The full layer's count changed in 10 (36%), by one molecule in seven and by two in three, so its density is rough. At the same coverage the mean energy of adding moved by 0.05 eV on average (4% of its mean size), either way. The first molecule's moved by over 0.1 eV in five, and by 0.69 eV (32%) at most.", "Real cubic TaN has vacancies. This perfect, thin slab distorts, which lifts one top N in four and lowers the energy by about 0.17 eV for each top Ta. That pattern is this cell's, not a measured one, and an adsorbate can change it.", "Every molecule takes one form, that of the first on the clean face, and counts only if it lies about as close to the face as that. Later reactions, such as further bonds to the face or cross-links, are left out, as are the barriers to adding each molecule. The cell holds a whole number of molecules, so the density comes in steps of 0.65 per nm². A real layer has disorder and gaps that so small a cell can't show.", "Energies are electronic ones, extrapolated to no smearing, with no zero-point, thermal or entropy terms and no spin–orbit coupling. They hold for this slab and coverage, and the slab's size wasn't varied for this case.", "These are calculated steps on ideal slabs, and no forecast of whether or where a film grows, even where the methods agree. A rule that we built on such steps called 22 of 50 published cases of selective deposition rightly (44%), where always saying “no selectivity” gets 25.", "The TaN(100) slab isn't in its lowest form. The values here count from the slab as it was prepared, unless they say otherwise. We didn't test whether a state has taken a lower form.", "Our TaN(100) has only three planes, which may be too few. "], "doubts": ["Some of these results are doubtful; see the notes after them."], "coverages": {"about": "An energy of adding is the equation's, for each molecule that was added since the row before, and is negative where that is favourable. Heights are those of each molecule's top atom above the clean face's four highest heavy atoms. The hidden share and the widest opening (a circle's diameter) are of the molecules' van der Waals spheres, seen from straight above. The spacing is the mean distance to the nearest molecule's foot. Charges are Bader's, for each molecule's largest fragment. All but the energies are r²SCAN+rVV10's.", "in_order": [{"molecules": 0, "per_nm2": 0.0, "dipole_e_Å": 0.33, "cell's_moment_muB": 0.1, "work_function_eV": 3.34}, {"molecules": 1, "per_nm2": 0.6, "energy_of_adding_eV": {"r²SCAN+rVV10": -4.09, "rev-vdW-DF2": -3.64, "optB88-vdW": -3.84, "RPBE": -1.93}, "bonds_to_the_face": {"O–Ta": {"for_each_molecule": 2.0, "mean_Å": 2.11}}, "heights_Å": [4.2], "spacing_Å": 12.4, "hidden_share": 0.26, "widest_opening_Å": 9.2, "charge_e": -0.75, "dipole_e_Å": 0.7, "cell's_moment_muB": 0.4, "work_function_eV": 2.96}, {"molecules": 2, "per_nm2": 1.3, "bonds_to_the_face": {"O–Ta": {"for_each_molecule": 2.5, "mean_Å": 2.13}}, "formulas_after_protons_moved": {"PC₄H₁₀O₃": 1, "PC₄H₉O₃": 1}, "heights_Å": [4.3, 5.9], "spacing_Å": 5.5, "hidden_share": 0.47, "widest_opening_Å": 6.5, "charge_e": -1.08, "protons_on_the_face": {"N–H": 1}, "dipole_e_Å": 0.75, "cell's_moment_muB": 0.1, "work_function_eV": 2.86}, {"molecules": 3, "per_nm2": 1.9, "bonds_to_the_face": {"O–Ta": {"for_each_molecule": 2.3, "mean_Å": 2.13}}, "formulas_after_protons_moved": {"PC₄H₁₀O₃": 2, "PC₄H₉O₃": 1}, "heights_Å": [4.9, 5.2, 5.5], "spacing_Å": 5.0, "hidden_share": 0.71, "widest_opening_Å": 5.6, "charge_e": -0.96, "protons_on_the_face": {"N–H": 1}, "dipole_e_Å": 0.67, "cell's_moment_muB": 1.6, "work_function_eV": 2.89}, {"molecules": 4, "per_nm2": 2.6, "bonds_to_the_face": {"O–Ta": {"for_each_molecule": 2.2, "mean_Å": 2.14}}, "formulas_after_protons_moved": {"PC₄H₁₀O₃": 3, "PC₄H₉O₃": 1}, "heights_Å": [4.5, 4.9, 5.1, 5.8], "spacing_Å": 4.8, "hidden_share": 0.92, "widest_opening_Å": 1.7, "charge_e": -0.9, "protons_on_the_face": {"N–H": 1}, "dipole_e_Å": 0.73, "cell's_moment_muB": 0.7, "work_function_eV": 2.78}, {"molecules": 5, "per_nm2": 3.2, "bonds_to_the_face": {"O–Ta": {"for_each_molecule": 2.2, "mean_Å": 2.13}}, "formulas_after_protons_moved": {"PC₄H₁₀O₃": 4, "PC₄H₉O₃": 1}, "heights_Å": [4.7, 4.8, 5.5, 7.5, 7.7], "spacing_Å": 4.3, "hidden_share": 0.97, "widest_opening_Å": 0.8, "charge_e": -0.85, "protons_on_the_face": {"N–H": 1}, "dipole_e_Å": 0.84, "cell's_moment_muB": 0.8, "work_function_eV": 2.59}, {"molecules": 6, "per_nm2": 3.9, "bonds_to_the_face": {"O–Ta": {"for_each_molecule": 2.2, "mean_Å": 2.14}}, "formulas_after_protons_moved": {"PC₄H₁₀O₃": 5, "PC₄H₉O₃": 1}, "heights_Å": [4.5, 7.4, 7.5, 7.5, 7.8, 7.9], "spacing_Å": 4.3, "hidden_share": 0.95, "widest_opening_Å": 2.3, "charge_e": -0.82, "protons_on_the_face": {"N–H": 1}, "dipole_e_Å": 0.84, "cell's_moment_muB": 0.7, "work_function_eV": 2.52}, {"molecules": 7, "per_nm2": 4.5, "bonds_to_the_face": {"O–Ta": {"for_each_molecule": 2.1, "mean_Å": 2.13}}, "formulas_after_protons_moved": {"PC₄H₁₀O₃": 6, "PC₄H₉O₃": 1}, "heights_Å": [6.8, 6.9, 7.7, 7.9, 8.2, 8.2, 8.3], "spacing_Å": 4.3, "hidden_share": 0.99, "widest_opening_Å": 0.2, "charge_e": -0.8, "protons_on_the_face": {"N–H": 1}, "dipole_e_Å": 0.69, "cell's_moment_muB": 0.2, "work_function_eV": 2.64}, {"molecules": 8, "per_nm2": 5.2, "is": "the full layer", "bonds_to_the_face": {"O–Ta": {"for_each_molecule": 2.0, "mean_Å": 2.13}}, "heights_Å": [7.7, 8.0, 8.0, 8.1, 8.2, 8.3, 8.3, 8.4], "spacing_Å": 4.3, "hidden_share": 1.0, "widest_opening_Å": 0.0, "charge_e": -0.7, "dipole_e_Å": 0.78, "work_function_eV": 2.48}, {"molecules": 9, "per_nm2": 5.8, "is": "one more than the full layer", "bonds_to_the_face": {"O–Ta": {"for_each_molecule": 1.8, "mean_Å": 2.1}}, "heights_Å": [7.9, 8.1, 8.2, 8.4, 8.4, 8.5, 8.6, 8.8, 9.1], "spacing_Å": 3.8, "hidden_share": 1.0, "widest_opening_Å": 0.0, "charge_e": -0.68, "dipole_e_Å": 0.4, "work_function_eV": 2.93}]}, "full_layer": {"criterion": "By our own criterion the layer is full once further molecules would each gain over 1.9 eV less than the first, on average. That is, roughly and within bounds of our own, how much more weakly a molecule could bind and still be taken up and stay at 200 °C.", "molecules": 8, "per_nm2": 5.2, "count_by_each_method_among_the_listed_coverages": {"r²SCAN+rVV10": 8, "rev-vdW-DF2": 8, "optB88-vdW": 8, "RPBE": 8}}, "values": [{"quantity": "the energy of adding the first molecule", "eV": {"r²SCAN+rVV10": -4.09, "rev-vdW-DF2": -3.64, "optB88-vdW": -3.84, "RPBE": -1.93}, "agreement": "The slab's 3 methods with dispersion agree on the sign, and span 0.45 eV, or 11% of r²SCAN+rVV10's value. RPBE, without dispersion, has the same sign as r²SCAN+rVV10."}, {"quantity": "the mean energy of adding a molecule, up to the full layer", "eV": {"r²SCAN+rVV10": -4.25, "rev-vdW-DF2": -3.84, "optB88-vdW": -4.16, "RPBE": -1.87}, "agreement": "The slab's 3 methods with dispersion agree on the sign, and span 0.41 eV, or 10% of r²SCAN+rVV10's value. RPBE, without dispersion, has the same sign as r²SCAN+rVV10."}], "notes": ["optB88-vdW's values are less sure, since the program warned of the cell with 9 molecules (density in vacuum).", "In optB88-vdW the atoms' moments differ much from r²SCAN+rVV10's in the clean slab, the cell with 1 molecule, the cell with 2 molecules, the cell with 3 molecules, the cell with 4 molecules, the cell with 5 molecules, the cell with 6 molecules, the cell with 7 molecules and the layer with a hole.", "rev-vdW-DF2's values are less sure, since the program warned of the cell with 9 molecules (density in vacuum).", "In rev-vdW-DF2 the atoms' moments differ much from r²SCAN+rVV10's in the clean slab, the cell with 1 molecule, the cell with 2 molecules, the cell with 3 molecules, the cell with 4 molecules, the cell with 5 molecules, the cell with 6 molecules, the cell with 7 molecules and the layer with a hole.", "RPBE's values are less sure, since the program warned of the cell with 9 molecules (density in vacuum).", "In RPBE the atoms' moments differ much from r²SCAN+rVV10's in the clean slab, the cell with 1 molecule, the cell with 2 molecules, the cell with 3 molecules and the cell with 4 molecules."], "structure": {"about": "The full layer as r²SCAN+rVV10 relaxed it, in Å, without the hydrogens on carbon. The vacuum lies along +z.", "cell_in_the_plane": [[12.41, 0.0], [0.0, 12.41]], "molecules": ["C 3.06 8.33 18.47; C 3.39 8.90 17.10; C 2.95 8.00 15.95; C 3.25 8.63 14.59; P 3.08 7.56 13.15; O 1.78 7.79 12.38; O 4.36 7.75 12.35; O 2.98 6.13 13.80; H 2.55 5.48 13.19", "C -0.15 11.59 18.05; C -0.63 11.18 16.67; C 0.42 10.36 15.92; C -0.07 9.89 14.55; P 0.09 11.04 13.18; O 1.36 10.83 12.37; O -1.22 10.91 12.38; O 0.18 12.45 13.86; H 0.66 13.10 13.27", "C 2.53 4.60 18.20; C 3.07 4.15 16.85; C 1.97 3.97 15.81; C 2.47 3.17 14.60; P 1.37 3.11 13.20; O 1.55 4.41 12.39; O 1.59 1.81 12.41; O -0.04 3.03 13.86; H -0.75 2.65 13.25", "C 10.71 2.79 18.17; C 9.87 3.11 16.95; C 10.00 2.07 15.84; C 9.15 2.44 14.63; P 9.31 1.40 13.20; O 8.06 1.54 12.35; O 10.60 1.75 12.41; O 9.45 -0.05 13.80; H 9.96 -0.68 13.23", "C 7.36 5.75 18.23; C 6.83 6.25 16.90; C 6.81 5.17 15.82; C 6.09 5.63 14.56; P 6.11 4.48 13.20; O 4.86 4.62 12.34; O 7.42 4.68 12.41; O 6.06 3.07 13.89; H 5.70 2.36 13.29", "C 11.14 7.46 18.31; C 11.74 6.66 17.16; C 10.96 6.85 15.86; C 11.60 6.12 14.68; P 10.62 6.12 13.18; O 10.83 7.46 12.43; O 10.90 4.88 12.35; O 9.16 6.04 13.75; H 8.50 5.59 13.15", "C 7.76 11.03 18.15; C 6.98 10.25 17.10; C 7.76 10.10 15.80; C 6.98 9.39 14.70; P 7.91 9.26 13.16; O 7.55 8.01 12.37; O 7.72 10.59 12.39; O 9.38 9.16 13.68; H 9.97 8.58 13.12", "C 4.38 1.00 18.38; C 3.64 0.54 17.13; C 4.50 0.65 15.87; C 3.89 -0.11 14.68; P 4.90 -0.08 13.20; O 4.62 -1.34 12.38; O 4.73 1.26 12.45; O 6.34 -0.14 13.81; H 6.99 -0.64 13.24"], "atoms_of_the_face_that_they_are_bonded_to": "Ta 4.72 4.63 10.26; Ta 4.58 7.78 10.27; Ta 4.56 10.85 10.29; Ta 4.65 1.54 10.28; Ta 7.63 4.68 10.26; Ta 7.71 7.75 10.27; Ta 7.86 10.86 10.27; Ta 7.85 1.48 10.28; Ta 10.92 4.67 10.26; Ta 10.83 7.74 10.27; Ta 10.87 10.82 10.26; Ta 10.79 1.60 10.27; Ta 1.46 4.66 10.25; Ta 1.57 7.74 10.28; Ta 1.59 10.90 10.28; Ta 1.61 1.53 10.26"}, "notes_on_the_results": {"doubts": ["The program warned of the clean slab (uncompensated moments).", "The single point of the cell with 4 molecules lies 0.06 eV below its relaxation's last energy, so the two are in unlike electronic states.", "The single point of the cell with 5 molecules lies 0.05 eV below its relaxation's last energy, so the two are in unlike electronic states.", "The program warned of the cell with 5 molecules (changed order).", "The program warned of the cell with 9 molecules (density in vacuum).", "The metal is weakly magnetic at some coverages and not at others, which may be the functional's or the k-mesh's doing."]}, "run_times": ["search for a layer's packing with the learned potential PET-MAD and D3(BJ), 9 runs (114 to 258 atoms): 353 to 1,923 s each on 32 vCPUs (AMD EPYC, Intel Xeon).", "r²SCAN+rVV10 relaxation, with the learned potential PET-MAD choosing the steps, 2 runs (96 atoms): 259 to 2,010 s each on 16 vCPUs (Intel Xeon).", "r²SCAN+rVV10 single point, with a search for lower electronic states, 12 runs (96 to 258 atoms): 4,372 to 16,106 s each on 32 vCPUs (AMD EPYC, Intel Xeon).", "anneals by molecular dynamics, and relaxations with a learned potential, and not DFT, 9 runs (114 to 258 atoms): 162 to 232 s each on one shared H100.", "r²SCAN+rVV10 start of a relaxation, with the learned potential PET-MAD choosing the steps, 15 runs (114 to 150 atoms): 937 to 4,629 s each on 16 vCPUs (AMD EPYC, Intel Xeon).", "r²SCAN+rVV10 start of a relaxation, with the learned potential PET-MAD choosing the steps, 30 runs (168 to 258 atoms): 605 to 5,282 s each on 32 vCPUs (AMD EPYC, Intel Xeon).", "r²SCAN+rVV10 relaxation, with the learned potential PET-MAD choosing the steps, 3 runs (222 to 258 atoms): 1,103 to 1,524 s each on 32 vCPUs (AMD EPYC, Intel Xeon).", "r²SCAN+rVV10 relaxation of a molecule in the DFT code, with the learned potential PET-MAD choosing the steps, 2 runs (2 to 19 atoms): 11 to 40 s each on 8 vCPUs (AMD EPYC).", "r²SCAN+rVV10 single point of a molecule in the DFT code, with a search for lower electronic states, 2 runs (2 to 19 atoms): 20 to 58 s each on 8 vCPUs (AMD EPYC).", "search for a layer's weakest molecule with the learned potential PET-MAD and D3(BJ) (240 atoms): 272 s on 16 vCPUs (Intel Xeon).", "rev-vdW-DF2 single point, with a search for lower electronic states, 11 runs (96 to 258 atoms): 538 to 1,099 s each on 32 vCPUs (AMD EPYC, Intel Xeon).", "optB88-vdW single point, with a search for lower electronic states, 11 runs (96 to 258 atoms): 496 to 2,043 s each on 32 vCPUs (AMD EPYC, Intel Xeon).", "RPBE single point, with a search for lower electronic states, 11 runs (96 to 258 atoms): 459 to 5,813 s each on 32 vCPUs (AMD EPYC, Intel Xeon).", "rev-vdW-DF2 single point of a molecule in the DFT code, with a search for lower electronic states, 2 runs (2 to 19 atoms): 18 to 37 s each on 8 vCPUs (AMD EPYC).", "optB88-vdW single point of a molecule in the DFT code, with a search for lower electronic states, 2 runs (2 to 19 atoms): 16 to 42 s each on 8 vCPUs (AMD EPYC).", "RPBE single point of a molecule in the DFT code, with a search for lower electronic states, 2 runs (2 to 19 atoms): 9 to 25 s each on 8 vCPUs (AMD EPYC)."]}